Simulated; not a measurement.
{"material": "amorphous SiO₂/largely crystalline HfO₂ with an oxide layer of 75% Dy and 25% Y", "family": "dipole layers between amorphous silica and largely crystalline hafnia", "design": {"dopant": "Y", "codopant": "Dy", "share": 75}, "added_cations_1e14_per_cm2": {"Dy": 5.44, "Y": 1.81}, "method": "Learned potentials made this structure. NEP89 quenched the two films, and PET-MAD relaxed them, and then, with every mass set to 25 u, melted the middle of the stack at 5000 K, held it at 3200 K for 4.5 ps, cooled it to 1400 K in 9 ps and then to 100 K, and relaxed it. r²SCAN in our DFT code at 500 eV (PAW, Γ point, dipole correction) then relaxed it for up to 12 steps, towards 0.12 eV/Å. Atoms tagged 0 stayed where the potentials put them, and those tagged 2 moved as one body. The undoped stacks' and crystalline oxides' values were calculated beforehand in our DFT code, with the same PAW files. A threshold shift is the vacuum step of a blank, which is the same stack with a layer of HfO₂, less this stack's. The learned potential is poor for open 4f shells, so it melted Y in place of Dy, and only the DFT relaxation tells the two apart. There Dy is trivalent, with its 4f electrons held in the core, so their levels are left out of the gap.", "check_against_measurements": "This method missed its check: for six elements, differences between mean shifts were 0.32 V off, where 0.25 was allowed and predicting no change gives 0.44. That supports a large change's direction, and not its size. The other quantities are unchecked. Measured with Dy alone, in other stacks: about −0.25 V from a 1 nm cap, of which an unknown share reached the interface (Van Elshocht et al., Journal of Vacuum Science and Technology B 27, 209, 2009). Measured with Y alone, in other stacks: −0.14 V for 0.1 nm of its oxide, and −0.22 V for 0.7 nm (Zheng et al., IEEE Transactions on Electron Devices, 2022).", "limits": "There is no silicon channel, gate metal or fixed charge, and the layer was put at the interface by hand. The potentials have no explicit long-range electrostatics. PET-MAD's energies favour large dipoles more than r²SCAN's do, so it probably exaggerates differences between layers. The slab's free faces can set its gap. The melt's height is fixed by an assumed volume for each oxide, which the added thickness mostly repeats.", "note": "This is one small glass. Its step scatters from glass to glass by 0.6 to 1.2 V, depending on the layer, so only the mean of many is a prediction. A state's shares are as our DFT code divides it among the atoms, and another division would give other shares.", "caution": "Some of these results are doubtful; see the notes after them.", "zero_of_the_shifts": "The blank only adds HfO₂ to HfO₂, which should shift nothing, yet its vacuum step lies 0.26 ± 0.05 V from that of the stack with no layer, for an unknown cause. So the zero of these shifts is unsure by about that much, and those from the blank were mostly more negative than the measured ones.", "threshold_shift_of_all_cells_V": {"mean": -0.321, "standard_error": 0.068, "cells": 128, "mean_from_the_stack_with_no_layer": -0.056}, "r2SCAN": {"vacuum_step_hafnia_less_silica_eV": -0.855, "slab_gap_eV": 4.092, "highest_filled_state_shares": {"O": 0.94, "Si": 0.0, "Hf": 0.06, "Dy": 0.0, "Y": 0.0}, "lowest_empty_state_shares": {"O": 0.41, "Si": 0.0, "Hf": 0.59, "Dy": 0.0, "Y": 0.0}, "threshold_shift_V": -0.528, "largest_force_left_eV_per_angstrom": 0.103, "dopants": {"Dy": {"effective_coordination_number": 4.82, "oxygen_bond_angstrom": 2.253, "share_of_its_oxygens_on_Si": 0.6, "share_of_its_oxygens_on_Hf": 0.52}, "Y": {"effective_coordination_number": 5.53, "oxygen_bond_angstrom": 2.317, "share_of_its_oxygens_on_Si": 0.38, "share_of_its_oxygens_on_Hf": 0.62}}, "Si_O_Si_bridges": 40, "oxygens_on_one_Si": 16, "O_O_bonds": 0}, "structure_from_the_learned_potentials": {"cell_angstrom": [10.5, 10.5, 29.0], "elements": "O O O O O O O O Si O Si O O O Si O Si O O Si O Si O O Si Si Si O O O Si O O O Si O Si O O O Si O O O O O O O O Si Si Si Si O Si O O O O Si O O Si O Si O Si O O O Si Si Hf O O Hf Hf O O O O Hf O O O O O Hf O Hf O O O O Hf O O Hf O Hf O Hf O O O O O O Hf O O O O Hf Hf Hf O Hf O O Hf O O O Hf O Hf O O O Hf Hf O O Hf O Hf O O O Hf O Hf O O Dy O Y Dy O O O Dy O O Dy O O Dy O O O Dy Y", "tags": "00101010110110110010100000011110010101010110100010100010111100111010101121212222121221211112112121121212221122221211212211212212212211211112121111111111111111111111", "positions_angstrom": [[5.346, 7.885, 5.403], [6.791, 5.822, 5.804], [6.184, 0.702, 10.048], [0.037, 2.566, 6.619], [0.495, 6.562, 11.576], [3.437, 4.273, 8.038], [0.194, 9.224, 10.93], [1.665, 0.792, 5.651], [5.177, 8.147, 14.001], [7.802, 2.538, 13.519], [1.586, 2.216, 6.413], [7.244, 4.71, 9.782], [2.419, 8.199, 11.734], [2.336, 8.826, 7.15], [7.25, 10.264, 9.276], [1.884, 3.384, 9.996], [7.77, 0.373, 6.252], [4.191, 5.452, 5.78], [8.702, 5.404, 12.215], [1.474, 7.513, 7.626], [5.232, 2.12, 12.012], [8.383, 5.905, 6.073], [7.542, 0.557, 7.847], [5.347, 9.317, 7.6], [9.937, 8.491, 5.863], [5.214, 8.133, 8.714], [2.143, 9.734, 5.788], [0.278, 3.851, 11.909], [0.666, 2.652, 17.508], [4.118, 8.157, 9.857], [9.898, 0.152, 11.092], [5.153, 6.782, 7.799], [8.458, 3.424, 7.939], [2.254, 2.137, 12.406], [2.932, 2.97, 8.853], [3.965, 10.415, 11.282], [5.375, 6.476, 6.202], [4.962, 8.156, 12.37], [8.534, 5.994, 7.698], [6.549, 7.371, 14.395], [9.028, 3.075, 6.441], [4.024, 10.421, 19.72], [9.837, 5.027, 9.75], [8.937, 9.77, 5.953], [0.035, 5.722, 14.812], [9.098, 7.178, 5.327], [3.725, 9.862, 5.347], [1.899, 6.135, 6.846], [9.414, 0.569, 12.608], [8.52, 4.809, 8.809], [2.046, 1.869, 16.963], [2.922, 4.879, 6.607], [5.168, 9.394, 5.971], [10.449, 7.977, 7.318], [8.922, 1.392, 13.956], [0.84, 8.941, 5.084], [6.681, 8.694, 9.398], [7.738, 4.412, 15.451], [8.622, 10.43, 10.131], [1.225, 2.649, 11.305], [6.382, 10.398, 5.538], [2.355, 1.893, 7.8], [3.904, 8.782, 11.34], [4.122, 2.155, 9.606], [6.765, 3.534, 14.464], [8.192, 1.866, 5.744], [4.833, 1.239, 10.734], [2.261, 3.598, 5.815], [1.497, 7.453, 9.273], [8.988, 4.465, 5.589], [1.09, 7.887, 10.786], [10.051, 5.198, 11.353], [3.941, 2.41, 23.491], [1.529, 0.954, 20.151], [2.652, 4.163, 23.861], [10.284, 7.396, 17.555], [1.275, 4.162, 22.391], [0.153, 9.413, 22.094], [7.933, 5.906, 21.9], [7.927, 9.407, 21.9], [10.393, 8.398, 13.754], [3.937, 9.41, 23.491], [1.282, 8.197, 16.087], [5.406, 5.911, 22.093], [5.092, 7.66, 23.912], [6.791, 4.197, 20.261], [2.679, 9.411, 21.908], [5.21, 4.869, 19.131], [1.586, 7.689, 20.299], [2.28, 5.824, 19.708], [2.894, 2.435, 15.702], [7.897, 7.659, 23.852], [9.183, 0.942, 19.548], [6.743, 6.188, 18.644], [1.274, 7.663, 22.392], [4.174, 6.656, 19.292], [2.646, 0.661, 23.862], [5.14, 8.604, 18.929], [9.12, 7.457, 19.478], [3.943, 5.91, 23.489], [0.091, 9.208, 18.506], [6.526, 4.162, 22.386], [7.085, 9.454, 18.264], [10.338, 7.663, 23.916], [5.093, 4.161, 23.913], [2.649, 7.663, 23.864], [8.722, 7.724, 16.164], [3.54, 4.163, 19.944], [9.186, 9.41, 23.483], [2.683, 5.914, 21.907], [0.155, 2.413, 22.095], [5.402, 9.413, 22.096], [5.338, 2.543, 19.14], [9.188, 2.412, 23.484], [5.023, 2.371, 17.043], [0.122, 2.449, 19.514], [5.089, 0.662, 23.915], [3.658, 1.873, 20.054], [7.896, 0.663, 23.848], [10.336, 0.662, 23.912], [3.434, 9.273, 16.119], [5.677, 2.487, 15.072], [7.899, 4.164, 23.861], [6.549, 8.09, 20.316], [6.519, 0.662, 22.383], [7.93, 2.42, 21.9], [8.274, 9.386, 19.802], [0.158, 5.914, 22.1], [10.34, 4.16, 23.914], [2.459, 10.165, 14.492], [1.272, 0.662, 22.39], [9.187, 5.91, 23.486], [1.023, 4.125, 20.275], [1.211, 6.061, 18.066], [6.522, 7.662, 22.382], [5.359, 8.217, 16.924], [1.88, 9.477, 19.408], [5.264, 4.448, 17.191], [6.766, 0.516, 20.349], [2.681, 2.408, 21.909], [8.37, 5.583, 19.561], [5.403, 2.413, 22.095], [7.409, 2.137, 19.426], [8.99, 3.556, 19.289], [9.093, 5.564, 17.613], [1.578, 7.162, 14.172], [3.1, 2.221, 18.16], [0.335, 10.033, 15.2], [3.684, 1.411, 13.814], [0.329, 1.411, 10.669], [1.745, 0.287, 16.936], [6.112, 4.518, 13.39], [8.825, 6.973, 13.971], [3.779, 7.597, 14.704], [4.616, 0.388, 16.69], [6.73, 10.15, 16.241], [6.982, 1.748, 17.445], [5.208, 9.697, 14.526], [9.905, 4.08, 16.062], [3.119, 8.74, 18.081], [10.113, 2.101, 14.79], [8.44, 0.188, 14.938], [6.933, 3.753, 11.625], [6.862, 6.378, 16.521]]}, "structure_after_r2SCAN": {"cell_angstrom": [10.5, 10.5, 29.0], "elements": "O O O O O O O O Si O Si O O O Si O Si O O Si O Si O O Si Si Si O O O Si O O O Si O Si O O O Si O O O O O O O O Si Si Si Si O Si O O O O Si O O Si O Si O Si O O O Si Si Hf O O Hf Hf O O O O Hf O O O O O Hf O Hf O O O O Hf O O Hf O Hf O Hf O O O O O O Hf O O O O Hf Hf Hf O Hf O O Hf O O O Hf O Hf O O O Hf Hf O O Hf O Hf O O O Hf O Hf O O Dy O Y Dy O O O Dy O O Dy O O Dy O O O Dy Y", "tags": "00101010110110110010100000011110010101010110100010100010111100111010101121212222121221211112112121121212221122221211212211212212212211211112121111111111111111111111", "positions_angstrom": [[5.346, 7.885, 5.403], [6.791, 5.822, 5.804], [6.129, 0.635, 10.005], [0.037, 2.566, 6.619], [0.475, 6.494, 11.545], [3.437, 4.273, 8.038], [0.158, 9.17, 10.82], [1.665, 0.792, 5.651], [5.126, 8.115, 13.84], [7.746, 2.5, 13.358], [1.586, 2.216, 6.413], [7.224, 4.762, 9.741], [2.372, 8.166, 11.686], [2.336, 8.826, 7.15], [7.23, 10.235, 9.256], [1.878, 3.387, 9.982], [7.77, 0.373, 6.252], [4.191, 5.452, 5.78], [8.663, 5.33, 12.148], [1.474, 7.513, 7.626], [5.213, 2.081, 11.967], [8.383, 5.905, 6.073], [7.542, 0.557, 7.847], [5.347, 9.317, 7.6], [9.937, 8.491, 5.863], [5.214, 8.133, 8.714], [2.143, 9.734, 5.788], [0.231, 3.761, 11.87], [0.581, 2.614, 17.308], [4.044, 8.205, 9.768], [9.91, 0.116, 11.016], [5.153, 6.782, 7.799], [8.458, 3.424, 7.939], [2.246, 2.077, 12.329], [2.932, 2.97, 8.853], [3.9, 10.408, 11.248], [5.375, 6.476, 6.202], [4.939, 8.098, 12.207], [8.534, 5.994, 7.698], [6.5, 7.349, 14.227], [9.028, 3.075, 6.441], [3.905, 10.374, 19.502], [9.851, 4.978, 9.721], [8.937, 9.77, 5.953], [-0.053, 5.712, 14.655], [9.098, 7.178, 5.327], [3.725, 9.862, 5.347], [1.899, 6.135, 6.846], [9.477, 0.552, 12.534], [8.52, 4.809, 8.809], [1.94, 1.818, 16.754], [2.922, 4.879, 6.607], [5.168, 9.394, 5.971], [10.449, 7.977, 7.318], [8.88, 1.385, 13.834], [0.84, 8.941, 5.084], [6.682, 8.654, 9.39], [7.666, 4.286, 15.365], [8.588, 10.418, 10.119], [1.21, 2.594, 11.252], [6.382, 10.398, 5.538], [2.355, 1.893, 7.8], [3.837, 8.776, 11.268], [4.131, 2.157, 9.577], [6.705, 3.454, 14.347], [8.192, 1.866, 5.744], [4.802, 1.207, 10.696], [2.261, 3.598, 5.815], [1.488, 7.388, 9.255], [8.988, 4.465, 5.589], [1.049, 7.828, 10.752], [10.03, 5.121, 11.328], [3.808, 2.339, 23.237], [1.401, 0.892, 19.918], [2.52, 4.092, 23.607], [10.184, 7.346, 17.356], [1.143, 4.091, 22.137], [0.021, 9.342, 21.84], [7.801, 5.834, 21.646], [7.795, 9.336, 21.646], [10.361, 8.361, 13.565], [3.805, 9.339, 23.237], [1.208, 8.152, 15.907], [5.274, 5.84, 21.839], [4.959, 7.589, 23.658], [6.678, 4.134, 20.02], [2.547, 9.34, 21.654], [5.096, 4.807, 18.888], [1.453, 7.609, 20.048], [2.175, 5.764, 19.451], [2.811, 2.382, 15.508], [7.765, 7.588, 23.598], [9.06, 0.882, 19.321], [6.62, 6.127, 18.41], [1.142, 7.592, 22.139], [4.06, 6.59, 19.048], [2.514, 0.59, 23.608], [5.054, 8.551, 18.71], [9.016, 7.393, 19.263], [3.811, 5.839, 23.235], [-0.028, 9.165, 18.313], [6.394, 4.091, 22.132], [7.003, 9.366, 18.035], [10.206, 7.592, 23.662], [4.961, 4.09, 23.659], [2.517, 7.592, 23.61], [8.663, 7.699, 15.956], [3.424, 4.105, 19.712], [9.054, 9.339, 23.23], [2.551, 5.843, 21.653], [0.023, 2.342, 21.841], [5.27, 9.342, 21.842], [5.228, 2.497, 18.916], [9.056, 2.34, 23.23], [4.9, 2.311, 16.843], [0.0, 2.393, 19.296], [4.957, 0.591, 23.661], [3.55, 1.823, 19.834], [7.764, 0.592, 23.594], [10.204, 0.59, 23.658], [3.339, 9.198, 15.945], [5.616, 2.382, 14.893], [7.767, 4.093, 23.607], [6.432, 8.008, 20.077], [6.387, 0.591, 22.129], [7.797, 2.348, 21.646], [8.196, 9.341, 19.562], [0.026, 5.842, 21.846], [10.208, 4.089, 23.66], [2.382, 10.085, 14.313], [1.14, 0.591, 22.137], [9.055, 5.838, 23.232], [0.901, 4.069, 20.028], [1.111, 5.968, 17.798], [6.39, 7.591, 22.128], [5.258, 8.18, 16.701], [1.775, 9.422, 19.203], [5.126, 4.383, 16.955], [6.641, 0.445, 20.092], [2.549, 2.337, 21.655], [8.241, 5.534, 19.34], [5.271, 2.342, 21.841], [7.293, 2.079, 19.2], [8.874, 3.501, 19.025], [8.973, 5.552, 17.404], [1.527, 7.1, 14.022], [3.0, 2.149, 17.947], [0.258, 9.981, 15.012], [3.686, 1.288, 13.714], [0.348, 1.357, 10.559], [1.631, 0.239, 16.74], [6.055, 4.498, 13.322], [8.78, 6.976, 13.805], [3.728, 7.551, 14.517], [4.5, 0.334, 16.46], [6.639, 10.125, 16.043], [6.862, 1.655, 17.234], [5.148, 9.678, 14.304], [9.852, 4.068, 15.924], [3.016, 8.674, 17.89], [10.038, 2.111, 14.679], [8.376, 0.167, 14.777], [6.842, 3.749, 11.545], [6.79, 6.321, 16.306]]}, "notes_on_the_results": {"known_limit": "Where our DFT code holds a lanthanide's 4f shell in the core, it uses pslibrary's PAW files with an added f projector. That projector was set by agreement with VASP, so a repeat in VASP isn't wholly independent. "}, "run_times": ["melt and quench of 2 cells with the learned potential PET-MAD, 64 runs (164 atoms): 2,912 to 4,964 s each on 4 vCPUs (AMD EPYC, Intel Xeon).", "r²SCAN relaxation in our DFT code, 128 runs (164 atoms): 131 to 1,145 s each on 16 vCPUs (AMD EPYC, Intel Xeon).", "HSE06 single point in our DFT code, 4 runs (164 atoms): 548 to 1,209 s each on 16 vCPUs (AMD EPYC, Intel Xeon)."]}